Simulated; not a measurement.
{"formula": "YFeSi3", "space_group": "I4mm", "property": "plasma frequency and Fermi velocity", "method": {"name": "r²SCAN", "program": "The DFT code and BoltzTraP2 26.3.1", "known_error": "In our tests on 28 metals, its plasma frequencies missed the measured ones by 13% in the median and were mostly too high, most of all in the magnets Fe and FeSn, at 1.7 and 2.6 times the measured."}, "notes": ["BoltzTraP2 interpolated the bands from 264 irreducible k-points. The sums over the Fermi surface are at 300 K, without spin–orbit coupling. The plasma frequency is Drude's, unscreened. All electrons are taken to have one mean free path λ, which isn't calculated. Correlations that make electrons heavier are left out.", "The remaining notes are on the crystal's structure and ground state.", "r²SCAN puts the magnetic metals Cr, Fe and Co too low in energy beside many of their compounds, so one that has been made can seem unstable, most of all where that element is among its competing phases."], "caution": "The crystal's structure or ground state is in some doubt; see the notes after the results.", "structure": {"cell": {"a": 4.033, "c": 9.622}, "sites": [["Y", "2a", 0, 0, 0], ["Fe", "2a", 0, 0, 0.3416], ["Si", "2a", 0, 0, 0.5689], ["Si", "4b", 0, 0.5, 0.2432]], "relaxed_in": "r²SCAN", "starting_structure": "a calculated one from the Alexandria database"}, "values": {"plasma_frequency_eV": 3.67, "rms_fermi_velocity_1e5_m_per_s": 4.63, "resistivity_times_mean_free_path_1e-16_ohm_m2": 17.4, "lowest_plasma_frequency_eV": 3.32, "highest_plasma_frequency_eV": 4.29, "resistivity_times_mean_free_path_along_best_axis_1e-16_ohm_m2": 12.6, "resistivity_times_mean_free_path_along_worst_axis_1e-16_ohm_m2": 21.6}, "ground_state": {"method": "r²SCAN", "program": "dft", "energy_above_hull_meV_per_atom": 51, "magnetic_order": "none"}, "notes_on_the_results": {"notes": ["The plasma frequency is 3.32 eV in the ab plane and 4.29 along c, with a root mean square of 3.67. On their own k-mesh, these sums have 0.38 states per eV and atom at the Fermi level.", "The resistivity times λ is 21.6 × 10⁻¹⁶ Ω m² in the ab plane and 12.6 along c, with a harmonic mean of 17.4.", "The remaining notes are on the crystal's structure and ground state.", "Learned potentials relaxed some other structures of this formula and put them higher, and DFT didn't calculate them, so one may still be lower."]}, "run_times": {"this_property": ["r²SCAN single point with band energies, 3 runs (5 atoms, 576 k-points): from 11 s (bands at 100 k-points) to 19 s (bands at 320 k-points) on 4 vCPUs (AMD EPYC), summing to 47 s.", "BoltzTraP2, band interpolation and Boltzmann transport, 2 runs (5 atoms): 7 s (3 bands, 100 irreducible k-points) and 7 s (4 bands, 264 irreducible k-points) on 4 vCPUs (AMD EPYC).", "Together these used 4.1 vCPU-minutes."]}}